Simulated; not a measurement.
{"formula": "Ti2Pt2Cu2ZnAl", "space_group": "P-4m2", "property": "orbital make-up of the electronic states", "method": {"name": "r²SCAN, with Löwdin's projections of the states", "program": "our DFT code", "known_error": "In our tests on 61 crystals, our DFT code and VASP agreed within 0.05 eV on a centre and 1 point on a share nine times in ten, but another choice of orbitals often changes a share by 10 to 60% of itself, and typically moves a centre by 0.1 eV, or by 0.3 for an early metal's d and 0.7 for a metal's p."}, "notes": ["Our DFT code projects the states on free atoms' orbitals, made orthogonal by Löwdin's method, and our own script averages over energy, so counts and shares are approximate.", "A shell's centre is the mean energy of the middle 80% of its filled states, over all its element's atoms, and its marks are the means around their 10% and 90% points. Its count includes its share of the bonds, so a formally empty shell has one too.", "In our tests against measurement (in arXiv:1505.05245 and arXiv:2007.11150), r²SCAN put the d states of Zn and Cd 1.6 to 3.2 eV too high.", "Energies are from the Fermi level, and states are counted down to −12 eV, or −17 for Ti 3d, Zn 3d and Al 3p. A shell may have gaps between its marks, so its centre is a mean and needn't be a level. Weight in a distant band can pull a mark far out, and the centre too.", "Densities of states are of both spins, and are converged to about 5%, except beside narrow peaks and in dips. Those at the Fermi level are averaged over about 0.1 eV, so beside a steep edge they take in its tail.", "The rest of the states lies in shells that aren't named, such as most elements' outer s, or in no orbital, as between the atoms. Most metals' empty p shells aren't projected on, so their neighbours' counts and shares take in part of that weight.", "These states are calculated without spin–orbit coupling, which would split Pt 5d."], "structure": {"cell": {"a": 4.32, "c": 6.082}, "sites": [["Ti", "1a", 0, 0, 0], ["Ti", "1c", 0.5, 0.5, 0.5], ["Pt", "2g", 0, 0.5, 0.2585], ["Cu", "2g", 0, 0.5, 0.757], ["Zn", "1b", 0.5, 0.5, 0], ["Al", "1d", 0, 0, 0.5]], "relaxed_in": "r²SCAN", "starting_structure": "a calculated one from the Open Quantum Materials Database"}, "values": {"filled_shells": {"Ti 3d": {"electrons_per_atom": 3.0, "centre_eV": -2.32, "lower_mark_eV": -5.6, "upper_mark_eV": -0.2}, "Pt 5d": {"electrons_per_atom": 9.0, "centre_eV": -4.24, "lower_mark_eV": -5.9, "upper_mark_eV": -2.4}, "Cu 3d": {"electrons_per_atom": 9.7, "centre_eV": -3.27, "lower_mark_eV": -4.5, "upper_mark_eV": -2.3}, "Zn 3d": {"electrons_per_atom": 10.0, "centre_eV": -7.41, "lower_mark_eV": -7.6, "upper_mark_eV": -6.6}, "Al 3p": {"electrons_per_atom": 2.7, "centre_eV": -3.74, "lower_mark_eV": -6.8, "upper_mark_eV": -0.6}}, "states_at_the_fermi_level_per_eV_per_atom": 0.68, "mean_states_per_eV_per_atom_in_ranges_from_the_fermi_level": {"−1.5 to 0 eV": 0.57, "−0.3 to 0 eV": 0.64, "0 to 0.3 eV": 0.47, "0 to 1.5 eV": 0.72}, "shares_at_the_fermi_level_percent": {"Ti 3d": 62, "Cu 3d": 10, "Pt 5d": 8, "Al 3p": 7, "the rest": 13}, "states_at_the_fermi_level_per_eV_per_atom_of_its_element": {"Ti 3d": 1.68, "Pt 5d": 0.22, "Cu 3d": 0.28, "Zn 3d": 0.009, "Al 3p": 0.36}}, "ground_state": {"method": "r²SCAN", "program": "our DFT code", "energy_above_hull_meV_per_atom": 14, "magnetic_order": "none"}, "notes_on_the_results": {"notes": ["Within 1.5 eV of the Fermi level the density of states, per eV and atom and averaged over about 0.1 eV, is highest (2.02) at +1.45 eV. Within 1.5 eV of the Fermi level it is lowest (0.15) at +0.40 eV."]}, "run_times": {"this_property": ["Our DFT code, r²SCAN single point with density of states (8 atoms, 384 k-points, 2,475-point k-mesh for the density of states): 75 s on 4 vCPUs (AMD EPYC)."]}}